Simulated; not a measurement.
{"formula": "Ba3InGaSn2", "space_group": "Imm2", "property": "surface energy and work function", "of": {"face": "(0 1 1)", "terminations": ["Ba, with Ba at 0.95 Å and Sn at 1.87 Å beneath it as cut", "Ba, with Sn at 0.91 Å and In at 1.33 Å beneath it as cut"]}, "method": {"name": "r²SCAN on a slab", "program": "dft", "known_error": "In our r²SCAN tests, work functions were 0.2 eV too low on average and up to 0.7 (37 faces of 16 crystals), and five elements' mean surface energies within 21% of measurement; compounds' are untested."}, "notes": ["The surface stress is rough: in our test on one face of a metal, it went from 0.8 to 1.9 N/m with the mesh and the thickness.", "The cut breaks 11.9 Ba–Sn (3.63 to 3.99 Å), 7.9 Ba–Ba (4.39 to 4.53 Å), 5.9 Ba–Ga (3.57 to 3.75 Å) and 5.9 Ba–In (3.69 to 3.75 Å) bonds per nm², for the two new faces together.", "The slab's two sides differ, so its energy and stress are their means, and any pair of numbers is in the order of the terminations.", "The slab is bare and stoichiometric. A learned potential (PET-OMat) chose its cut and starting positions, from which r²SCAN relaxed it, with its middle held. A reconstruction may have been missed, and no other thickness was tried.", "The values leave out spin–orbit coupling."], "values": {"mean_surface_energy_J_per_m2": 0.72, "work_function_eV": [2.44, 2.41], "mean_tensile_surface_stress_averaged_over_directions_N_per_m": 0.3, "outer_atoms_move_out_from_slab_middle_A": [{"Ba": -0.34}, {"Ba": -0.22}]}, "structure": {"cell": {"a": 4.677, "b": 5.259, "c": 20.936}, "sites": [["Ba", "2a", 0, 0, 0], ["Ba", "2a", 0, 0, 0.3634], ["Ba", "2b", 0, 0.5, 0.6776], ["In", "2b", 0, 0.5, 0.24], ["Ga", "2b", 0, 0.5, 0.1152], ["Sn", "2a", 0, 0, 0.5435], ["Sn", "2a", 0, 0, 0.8207]], "relaxed_in": "r²SCAN", "starting_structure": "a calculated one from the Open Quantum Materials Database", "slab": {"atoms": 21, "thickness_A": 15.3, "surface_cell": {"a": 4.68, "b": 11.04, "gamma": 77.8}}}, "ground_state": {"method": "r²SCAN", "program": "dft", "energy_above_hull_meV_per_atom": 15, "magnetic_order": "none"}, "notes_on_the_results": {"notes": ["Another cut of this face gives 0.72 J/m², as the mean of its two sides."]}, "run_times": {"this_property": ["The learned potential PET-OMat, first guess at the structure, which DFT may not use (7 atoms): 9 s on 4 vCPUs (AMD EPYC).", "The learned potential PET-OMat, screening and relaxations of candidate slabs, 3 runs (at most 112 atoms): from 50 s (1 face) to 2.2 min (13 faces) on 16 vCPUs (AMD EPYC), summing to 4.0 min.", "r²SCAN relaxation in a fixed cell, 5 runs (cell with vacuum): from 54 s (14 atoms, 56 k-points, 5 steps) to 2.4 min (21 atoms, 32 k-points, 6 steps) on 16 vCPUs (Intel Xeon), summing to 8.6 min.", "r²SCAN single point, 8 runs: from 19 s (14 atoms, 132 k-points, cell with vacuum) to 2.4 min (21 atoms, 60 k-points, cell with vacuum) on 16 vCPUs, summing to 13 min.", "Together these used 6.7 vCPU-hours.", "These runs were for 5 cuts of its faces together."]}}